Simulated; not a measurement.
{"material": "Fm-3m TaN(100) on P-6m2 WN(10-10)", "family": "joints between two conductors", "design": {"substrate": "WN", "film": "TaN Fm-3m", "fit": 1}, "method": "One abrupt interface between two stoichiometric slabs in vacuum, at 0 K, with the film strained to the substrate. Indices are on the axes of each space group's standard setting. Each crystal was relaxed beforehand in r²SCAN+rVV10 in VASP. The learned potential PET-MAD ranked its faces and endings, and with D3 chose the arrangement, and but for magnetic metals and some other magnets set the film's thinning and inner displacements and each slab's far face, which DFT holds as they are. r²SCAN+rVV10 in our DFT code (PAW, 480 eV, dipole correction) relaxed up to 6 Å on each side of the interface, and the same atoms of each slab alone, for up to three pairs of endings. The values are those of the pair with the highest work of separation less the cost of its two cuts, which is the potential's less what the bare slabs gain in DFT.", "check_against_measurements": {"summary": "The works were compared with published values for 30 pairs. The 6 pairs of solid elements, whose values rest on estimated surface energies, were 0.27 J/m² off (root mean square), but the 24 of a metal on a carbide, nitride or boride, mostly measured as liquid drops and then raised by 28% (the median by which the solid metals' calculated surface energies exceed their liquids' measured surface tensions), were 1.3 J/m² too high on average, and their differences hardly beat predicting none (1.15 against 1.26 J/m²). The work functions of 41 faces, nearly all of elements, were 0.31 eV off, and 0.11 eV too low on average. Works between other compounds, and the distance, are unchecked. About a fifth of the library was added after this comparison: most of its magnets, ordered alloys and semimetals, every crystal of over 24 atoms, and those with Pr, Nd or a noble gas.", "properties": {"work of separation": {"bar": "missed, with an error in a change of 1.18 J/m², against a bar of 0.45 and 1.44 for predicting no change", "least_change_taken_as_resolved": "1.45 J/m²"}, "contact potential": {"bar": "missed, with an error in a change of 0.41 eV, against a bar of 0.30 and 0.82 for predicting no change", "least_change_taken_as_resolved": "0.45 eV"}}}, "warnings": ["Nothing tests how far the two crystals would react in time, or whether this interface could be grown. Other faces, endings or oxygen contents can give very different values."], "caution": "Some of these results are doubtful; see the notes after them.", "substrate": {"formula": "WN", "space_group": "P-6m2", "lattice_lengths_A": [2.845, 2.845, 2.888], "face": "(10-10)", "cells_in_the_ending": 1, "outer_planes_before_relaxing": "N, W at 0.8 Å, N at 2.5 Å", "on_the_relaxed_bare_face": "each element's outermost atom lies at a depth of 0.0 Å for N and 0.7 Å for W", "bare_work_function_eV": 5.08}, "film": {"formula": "TaN", "space_group": "Fm-3m", "lattice_lengths_A": [4.389, 4.389, 4.389], "face": "(100)", "cells_in_the_ending": 1, "outer_planes_before_relaxing": "TaN, TaN at 2.2 Å", "on_the_relaxed_bare_face": "each element's outermost atom lies at a depth of 0.0 Å for N and 0.4 Å for Ta", "note": "The lattice lengths are the unstrained crystal's, and the bare levels the strained film's.", "bare_work_function_eV": 2.84}, "fit": "4 cells of TaN(100) on 5 of WN(10-10), with [01-1] along [2-423], in 41.1 Å² and 98 atoms; the film is strained by +4.0% and +2.5% in the plane and −1.1% along its normal", "values": {"work_of_separation_J_per_m2": 3.0, "shortest_distance_across_A": 2.05, "contact_potential_eV": -2.24}, "standard_errors": {}, "definitions": {"work_of_separation_J_per_m2": "The energy to part the interface into two relaxed slabs, with the film still strained.", "shortest_distance_across_A": "The shortest distance between an atom of the substrate and one of the film.", "contact_potential_eV": "The film's work function less the substrate's, on the bare faces that join."}, "search": ["the learned potential PET-MAD, with D3's dispersion, relaxed 32 placings, and has a work of separation of 2.45 J/m² for this one", "WN ends, before relaxing and in one cell of its face, in N, W at 0.8 Å, N at 2.5 Å", "TaN ends, before relaxing and in one cell of its face, in TaN, TaN at 2.2 Å"], "other_endings": [], "bonding": "shortest distance across 2.05 Å (Ta–N, the film's atom first); contacts within 1.17 times their covalent radii and 0.7 Å of both atoms' shortest: Ta–N 14.6 per nm² at 2.05–2.28 Å", "structure": {"cell_A": [[-5.69, 2.888, 0.0], [-2.845, -5.776, 0.0], [0.0, 0.0, 38.4]], "symbols": "W N W N W N W N W N W N W N W N W N W N W N W N W N W N W N W N W N W N W N W N W N W N W N W N W N Ta N Ta N Ta N Ta N Ta N Ta N Ta N Ta N Ta N Ta N Ta N Ta N Ta N Ta N Ta N Ta N Ta N Ta N Ta N Ta N Ta N Ta N Ta N Ta N", "substrate_atoms": 50, "positions_from_the_learned_potential_A": [[-5.69, -2.89, 7.34], [-4.27, -1.45, 8.05], [-4.27, -2.89, 9.71], [-2.85, -1.44, 10.55], [-5.69, -2.89, 12.19], [-4.27, -1.44, 13.01], [-4.26, -2.88, 14.64], [-2.85, -1.45, 15.43], [-5.65, -2.87, 17.05], [-4.27, -1.41, 17.91], [-5.69, -0.0, 7.34], [-4.27, 1.44, 8.05], [-4.27, -0.0, 9.71], [-5.69, -4.33, 10.55], [-5.69, -0.0, 12.19], [-4.27, 1.44, 13.01], [-4.25, 0.0, 14.65], [-5.67, -4.31, 15.43], [-5.69, -0.0, 17.15], [-4.16, 1.49, 17.78], [-2.84, -2.89, 7.34], [-1.42, -1.45, 8.05], [-1.42, -2.89, 9.71], [-5.69, 1.45, 10.55], [-2.84, -2.89, 12.19], [-1.42, -1.44, 13.01], [-1.44, -2.9, 14.65], [-5.69, 1.4, 15.44], [-2.84, -2.9, 17.08], [-1.42, -1.49, 17.91], [-2.84, -0.0, 7.34], [-4.27, -4.33, 8.05], [-1.42, -0.0, 9.71], [-2.85, -4.33, 10.55], [-2.84, 0.0, 12.19], [-4.27, -4.33, 13.01], [-1.43, -0.01, 14.65], [-2.86, -4.35, 15.43], [-2.85, -0.0, 17.08], [-4.27, -4.34, 17.91], [-5.69, 2.89, 7.34], [-7.11, -1.45, 8.05], [-7.11, -2.89, 9.71], [-5.69, -1.44, 10.55], [-8.53, -2.89, 12.19], [-7.11, -1.44, 13.01], [-7.12, -2.89, 14.64], [-5.69, -1.4, 15.44], [-0.04, -0.02, 17.06], [-7.21, -1.5, 17.78], [-3.53, -2.93, 30.75], [-2.81, -5.07, 31.06], [-2.75, -4.85, 28.81], [-3.46, -2.67, 28.69], [-3.57, -2.97, 26.56], [-2.86, -5.16, 26.61], [-2.77, -4.85, 24.42], [-3.45, -2.64, 24.45], [-3.55, -3.02, 22.31], [-2.82, -5.15, 22.2], [-2.61, -4.52, 19.58], [-3.52, -2.81, 20.23], [-6.37, -1.49, 30.75], [-5.66, -3.63, 31.06], [-5.6, -3.41, 28.81], [-6.31, -1.23, 28.69], [-6.41, -1.52, 26.56], [-5.71, -3.72, 26.61], [-5.48, -3.72, 24.41], [-6.21, -1.59, 24.46], [-6.5, -1.38, 22.32], [-5.69, -3.53, 22.18], [-5.9, -4.16, 19.57], [-6.38, -1.35, 20.24], [-2.11, -0.05, 30.75], [-1.39, -2.19, 31.06], [-1.33, -1.96, 28.81], [-2.04, 0.22, 28.69], [-2.14, -0.08, 26.56], [-1.44, -2.27, 26.61], [-1.19, -2.28, 24.4], [-1.93, -0.16, 24.46], [-2.13, 0.11, 22.31], [-1.41, -2.09, 22.21], [-1.27, -2.01, 19.95], [-2.11, -0.08, 20.24], [-4.95, 1.4, 30.75], [-4.24, -0.74, 31.06], [-4.18, -0.52, 28.81], [-4.89, 1.66, 28.69], [-4.99, 1.36, 26.56], [-4.28, -0.83, 26.61], [-4.19, -0.52, 24.4], [-4.88, 1.69, 24.47], [-4.85, 1.37, 22.32], [-4.26, -0.82, 22.21], [-4.36, -0.88, 19.96], [-4.97, 1.36, 20.24]], "relaxed_positions_A": [[-5.69, -2.89, 7.34], [-4.27, -1.45, 8.05], [-4.27, -2.89, 9.71], [-2.85, -1.44, 10.55], [-5.69, -2.89, 12.19], [-4.27, -1.44, 13.01], [-4.25, -2.87, 14.66], [-2.84, -1.45, 15.44], [-5.68, -2.87, 17.06], [-4.29, -1.42, 17.89], [-5.69, -0.0, 7.34], [-4.27, 1.44, 8.05], [-4.27, -0.0, 9.71], [-5.69, -4.33, 10.55], [-5.69, 0.0, 12.19], [-4.27, 1.44, 13.01], [-4.25, 0.01, 14.67], [-5.67, -4.31, 15.44], [-5.69, 0.0, 17.12], [-4.18, 1.49, 17.8], [-2.84, -2.89, 7.34], [-1.42, -1.45, 8.05], [-1.42, -2.89, 9.71], [-5.69, 1.45, 10.55], [-2.84, -2.89, 12.19], [-1.42, -1.44, 13.01], [-1.44, -2.88, 14.66], [-5.69, 1.41, 15.44], [-2.83, -2.91, 17.08], [-1.44, -1.45, 17.89], [-2.84, -0.0, 7.34], [-4.27, -4.33, 8.05], [-1.42, -0.0, 9.71], [-2.85, -4.33, 10.55], [-2.84, 0.0, 12.19], [-4.27, -4.33, 13.01], [-1.44, -0.0, 14.67], [-2.86, -4.34, 15.44], [-2.85, 0.02, 17.08], [-4.25, -4.27, 17.97], [-5.69, 2.89, 7.34], [-7.11, -1.45, 8.05], [-7.11, -2.89, 9.71], [-5.69, -1.44, 10.55], [-8.53, -2.89, 12.19], [-7.11, -1.44, 13.01], [-7.11, -2.88, 14.66], [-5.7, -1.4, 15.43], [-0.02, 0.0, 17.06], [-7.2, -1.5, 17.85], [-3.41, -2.74, 30.73], [-2.7, -4.88, 31.04], [-2.64, -4.66, 28.79], [-3.35, -2.47, 28.67], [-3.45, -2.77, 26.54], [-2.74, -4.96, 26.59], [-2.91, -4.62, 24.45], [-3.32, -2.43, 24.42], [-3.59, -2.65, 22.31], [-2.67, -4.75, 22.24], [-2.71, -4.43, 19.65], [-3.28, -2.49, 20.24], [-6.26, -1.29, 30.73], [-5.54, -3.43, 31.04], [-5.48, -3.21, 28.79], [-6.19, -1.03, 28.67], [-6.29, -1.33, 26.54], [-5.59, -3.52, 26.59], [-5.46, -3.39, 24.36], [-6.36, -1.33, 24.45], [-6.16, -1.34, 22.32], [-5.61, -3.43, 21.88], [-5.85, -4.22, 19.59], [-6.48, -1.0, 20.31], [-1.99, 0.15, 30.73], [-1.27, -1.99, 31.04], [-1.21, -1.77, 28.79], [-1.93, 0.41, 28.67], [-2.03, 0.12, 26.54], [-1.32, -2.08, 26.59], [-1.04, -1.98, 24.44], [-2.02, 0.07, 24.45], [-1.92, 0.4, 22.34], [-1.26, -1.87, 22.28], [-1.16, -1.81, 19.89], [-1.62, 0.21, 20.29], [-4.84, 1.59, 30.73], [-4.12, -0.55, 31.04], [-4.06, -0.32, 28.79], [-4.77, 1.86, 28.67], [-4.87, 1.56, 26.54], [-4.17, -0.63, 26.59], [-4.22, -0.36, 24.34], [-4.78, 1.93, 24.47], [-4.8, 1.57, 22.36], [-4.05, -0.47, 22.07], [-4.48, -0.8, 19.84], [-4.93, 1.51, 20.27]], "largest_force_eV_per_A": 0.055}, "notes_on_the_results": {"warnings": ["The joined cell has rearranged, moving an atom of Ta in TaN by 1.3 Å, and another search could end elsewhere."]}, "run_times": ["structure search with the learned potential PET-MAD and D3 (98 atoms): 258 s on 16 vCPUs (AMD EPYC).", "r²SCAN+rVV10 relaxation of a slab in our DFT code, 5 runs (48 to 98 atoms): 55 to 1,401 s each on 16 vCPUs (AMD EPYC, Intel Xeon).", "r²SCAN+rVV10 single point of a slab in our DFT code, 3 runs (48 to 98 atoms): 55 to 230 s each on 16 vCPUs (AMD EPYC, Intel Xeon)."]}